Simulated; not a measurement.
{"formula": "La2Pt4CuAs3", "space_group": "P-4m2", "property": "electric field gradients and quadrupole couplings", "method": {"name": "r²SCAN", "program": "dft", "known_error": "In our tests on 74 crystals, 83 quadrupole couplings of various elements lay typically 10% from the measured ones, and within 25% four times in five, though small ones can be far off."}, "notes": ["The gradients are for atoms at rest. Vzz is the tensor's principal value of largest size. A coupling is the size of eQVzz/h, for the isotope's tabulated quadrupole moment Q (Stone, IAEA, INDC(NDS)-0833, 2021). A site's number counts its element's sites in the structure's order.", "Spin–orbit coupling is left out, which can move the gradients at and beside Pt. In our tests it moved some heavy elements' by next to nothing, and Bi's in Bi₂Se₃ by over half."], "caution": "Some of these results are doubtful; see the notes after them.", "values": {"sites": {"La": {"Vzz_1e21_V_per_m2": -2.53, "asymmetry": 0.51, "isotope": "139La", "quadrupole_coupling_size_MHz": 12.6, "highest_NQR_line_MHz": 2.63}, "Pt1": {"Vzz_1e21_V_per_m2": null}, "Pt2": {"Vzz_1e21_V_per_m2": null}, "Pt3": {"Vzz_1e21_V_per_m2": null}, "Cu": {"Vzz_1e21_V_per_m2": 2.44, "asymmetry": 0.0, "Vzz_axis": "along c", "isotope": "63Cu", "quadrupole_coupling_size_MHz": 13.0, "highest_NQR_line_MHz": 6.48}, "As1": {"Vzz_1e21_V_per_m2": -3.1, "asymmetry": 0.0, "isotope": "75As", "quadrupole_coupling_size_MHz": 23.3, "highest_NQR_line_MHz": 11.7}, "As2": {"Vzz_1e21_V_per_m2": -2.99, "asymmetry": 0.57, "isotope": "75As", "quadrupole_coupling_size_MHz": 22.5, "highest_NQR_line_MHz": 11.8}}}, "structure": {"cell": {"a": 4.428, "c": 9.841}, "sites": [["La", "2g", 0, 0.5, 0.2501], ["Pt", "1a", 0, 0, 0], ["Pt", "1b", 0.5, 0.5, 0], ["Pt", "2g", 0, 0.5, 0.6174], ["Cu", "1c", 0.5, 0.5, 0.5], ["As", "1d", 0, 0, 0.5], ["As", "2g", 0, 0.5, 0.868]], "relaxed_in": "r²SCAN", "starting_structure": "a calculated one from the Alexandria database"}, "ground_state": {"method": "r²SCAN", "program": "dft", "energy_above_hull_meV_per_atom": 76, "magnetic_order": "none"}, "notes_on_the_results": {"notes": ["In 10²¹ V/m², Vzz comes out as −0.32 (asymmetry 0.00) at Pt1, −1.29 (asymmetry 0.00) at Pt2 and +13.9 (asymmetry 0.22) at Pt3. That isn't given as a value, since it's what is left of large parts that cancel, on which our codes have disagreed.", "By Löwdin's projections, Cu's d orbitals hold 9.75 electrons, and dxy + dx²−y² − (dxz + dyz)/2 − dz² is −0.02, with z along the axis of Vzz. These counts move charge from anions to cations, so they compare only between sites with like neighbours, and to about 0.03 electron. A positive imbalance makes Vzz more positive, but uneven p orbitals, which aren't counted, often outweigh it.", "At La, As1 and As2, a coarser mesh of k-points may change the gradient by up to a quarter, or by 0.04 × 10²¹ V/m² where it is small."]}, "run_times": {"this_property": ["r²SCAN single point with electric field gradients (10 atoms, 2,028 k-points): 37 s on 16 vCPUs (AMD EPYC).", "r²SCAN single point with electric field gradients (10 atoms, 968 k-points): 70 s on 4 vCPUs (AMD EPYC).", "r²SCAN single point (10 atoms, 486 k-points): 62 s on 4 vCPUs (AMD EPYC).", "Together these used 19 vCPU-minutes."]}}